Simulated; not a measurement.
{"formula": "RbCmP4O12", "space_group": "C2/c", "property": "relaxed structure and formation energy", "method": {"name": "r²SCAN", "program": "dft", "known_error": "On compounds of Pa to Cm in our tests, with or without rVV10, it missed over 50 measured formation enthalpies by 0.07 to 0.08 eV per atom and 147 volumes by 2.2% on average."}, "notes": ["DFT took every step of the relaxation. No distortion of lower symmetry was looked for, except any that an order of spins or orbitals brings, so the crystal may be unstable against one.", "The values with spin–orbit coupling rest on a further run, with no atom moved and the spins started along c. All the others leave it out. With Pa to Cm we haven't tested the coupling's effect on the formation energy against measurement, and it can differ much between functionals and between programs.", "The hull is built from a list of measured and predicted phases of these elements, in the same method. Most of those were relaxed by a learned potential and then loosely by DFT, which in a few left the potential's cell as it was.", "In our tests the cohesive energies of Th to Cm missed by up to 1 eV per atom.", "The density takes Cm's mass number as 247.", "A label such as P1 counts that element's sites, in the structure's order.", "Nearly all the compounds of Cm from which the hull is built are copies of like elements' compounds, so a missing competing phase is likelier than usual.", "Curium has no stable isotope, so this crystal is radioactive.", "The gap in r²SCAN is typically 20 to 30% too narrow, by our tests.", "With spin–orbit coupling a gap in r²SCAN is usually too narrow, so it needn't be nearer the real one than the gap without.", "r²SCAN can choose the wrong magnetic order, or give one to a crystal that really has none."], "caution": "Some of these results are doubtful; see the notes after them.", "values": {"formation_energy_eV_per_atom": -2.623, "energy_above_hull_meV_per_atom": 5, "cohesive_energy_eV_per_atom": 5.52, "band_gap_eV": 4.89, "gap_is_direct": false, "least_direct_gap_eV": 5.51, "density_g_per_cm3": 4.3, "volume_Å3_per_atom": 13.91, "magnetic_order": "ferromagnetic", "kind_of_order_is_decided_in_this_method": false, "net_moment_μB_per_formula_unit": 7.0, "formation_energy_with_spin_orbit_eV_per_atom": -2.617, "band_gap_with_spin_orbit_eV": 3.93, "dimensions_of_bonding": 3, "is_polar": false, "nearest_neighbours_Å": {"P–O": 1.48, "Cm–O": 2.43, "Rb–O": 2.88}, "neighbours": {"Rb": "10 O at 2.88 to 3.53 Å [4 more O at 3.74 to 3.77 Å]", "Cm": "8 O (4 at 2.43 and 4 at 2.46 Å) [CmO₈ triangular dodecahedron]", "P1 and P2": "4 O at 1.48 to 1.61 Å", "O1 and O5": "1 P at 1.49 Å, 1 Cm at 2.43 to 2.46 Å and 1 Rb at 3.01 to 3.33 Å", "O2": "2 P at 1.59 and 1.61 Å (134° apart)", "O3": "2 P at 1.60 and 1.61 Å (139° apart) and 1 Rb at 3.05 Å", "O4": "1 P at 1.49 Å, 1 Cm at 2.43 Å and 1 Rb at 2.88 Å", "O6": "1 P at 1.48 Å, 1 Cm at 2.46 Å and 1 Rb at 3.53 Å"}, "shortest_distances_of_other_pairs_Å": {"Rb–P": 3.43, "Rb–Cm": 3.93}, "lowest_mixture_of_other_formulas": [{"formula": "CmP3O9", "space_group": "C222_1", "share_of_atoms": 0.722, "formation_energy_eV_per_atom": -2.666, "structure_is_by_analogy": true}, {"formula": "RbPO3", "space_group": "P2_1/c", "share_of_atoms": 0.278, "formation_energy_eV_per_atom": -2.446, "structure_is_from": "the Materials Project"}], "energy_above_that_mixture_meV_per_atom": -17}, "structure": {"cell": {"a": 7.89, "b": 12.768, "c": 10.649, "beta": 110.99}, "sites": [["Rb", "4e", 0, 0.1862, 0.25], ["Cm", "4e", 0, 0.8783, 0.25], ["P", "8f", 0.0391, 0.3334, 0.9924], ["P", "8f", 0.2169, 0.4771, 0.4405], ["O", "8f", 0.0624, 0.2519, 0.6063], ["O", "8f", 0.0679, 0.431, 0.9091], ["O", "8f", 0.0977, 0.3754, 0.4374], ["O", "8f", 0.1479, 0.0085, 0.4209], ["O", "8f", 0.2072, 0.3034, 0.1056], ["O", "8f", 0.2236, 0.0319, 0.6761]], "relaxed_in": "r²SCAN", "before_relaxation": {"source": "a guess, made by putting other elements into another crystal's structure, with its cell estimated from like compounds, by learned potentials and a fit to DFT's volumes", "space_group": "C2/c", "cell": {"a": 8, "b": 12.989, "c": 10.694, "beta": 111.42}, "sites": [["Rb", "4e", 0, 0.1926, 0.25], ["Cm", "4e", 0, 0.8773, 0.25], ["P", "8f", 0.0438, 0.3366, 0.9879], ["P", "8f", 0.2222, 0.4731, 0.4498], ["O", "8f", 0.0521, 0.2567, 0.6137], ["O", "8f", 0.0758, 0.4348, 0.9085], ["O", "8f", 0.0996, 0.3746, 0.4472], ["O", "8f", 0.1492, 0.0101, 0.4095], ["O", "8f", 0.2079, 0.308, 0.105], ["O", "8f", 0.2115, 0.0422, 0.6616]]}}, "notes_on_the_results": {"notes": ["The lowest orders that were compared lie within 1 meV per magnetic atom of each other, so in this method the crystal would order only below about 10 K, if at all, unless other pairs of spins couple more strongly.", "Through its 8 O, Cm shares corners with 8 P. Through its 4 O, each P shares corners with 2 Cm and 2 P (P–O–P 134 to 139°). That count leaves out Rb.", "The formation energy is relative to bcc Rb, antiferromagnetic distorted double hcp Cm, black P (measured enthalpies usually start from red P or else from white P, which lies higher) and O₂ molecules.", "The crystal lies 5 meV per atom above another structure of this formula, one built by analogy with a form of RbNdP₄O₁₂, in space group P2_1/c. That structure has a formation energy of −2.628 eV per atom and 13.9 Å³ per atom, and is listed with 72 atoms in its primitive cell. On its own mesh of k-points, that structure's gap is 4.9 eV in r²SCAN (a full calculation may find another magnetic order, and a gap that differs by about 1 eV).", "The relaxed crystal is itself among the listed phases, one built by analogy with a form of RbSmP₄O₁₂.", "The magnetic order is undecided, since the lowest states are too close to rank with confidence.", "The gap depends on the order: in r²SCAN and on the same k-points, another state, with opposed spins and no net moment, has a gap that is 0.05 eV wider.", "The band gap runs from the top of the valence bands at a point near k = (0.22, 1, 0.01) in the majority spin to the bottom of the conduction bands at the zone-boundary point k = (0.5, 0.5, −0.5) in the other. The least direct gap within one spin lies at Γ. Here k is in the reciprocal axes of the conventional cell."]}, "run_times": {"relaxation_and_ground_state": ["r²SCAN single point, 13 runs (spin-polarised): from 10 s (36 atoms, 16 k-points, light settings) to 1.9 min (36 atoms, 100 k-points) on 16 vCPUs, summing to 7.8 min.", "r²SCAN single point, 2 runs (36 atoms, 12 k-points, spin-polarised, light settings): 24 to 28 s each on 4 vCPUs (AMD EPYC).", "r²SCAN relaxation (36 atoms, 3×3×3 k-mesh, spin-polarised, 10 steps): 3.1 min on 16 vCPUs (Intel Xeon).", "r²SCAN single point with band energies, 3 runs (36 atoms, spin-polarised): from 42 s (12 k-points, bands at 18 k-points) to 68 s (100 k-points, bands at 78 k-points) on 16 vCPUs, summing to 2.8 min.", "r²SCAN+SOC single point with band energies, 2 runs (36 atoms, 12 k-points): 6.0 min (bands at 18 k-points) and 18 min (with a search for the band edges over many further k-points) on 16 vCPUs.", "Together these used 10 vCPU-hours."]}}